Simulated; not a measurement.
{"formula": "C22H34Co2N2O20", "space_group": "P-1", "property": "surface energy and band edges", "of": {"face": "(1 0 -1)", "terminations": ["O, with CHO (out of CH2O) at 0.39 Å, 2 H (out of CH3O2) at 0.78 Å, C2O2 (out of C3HO2) at 1.11 Å, H at 1.36 Å, C (out of CO) at 1.47 Å, 2 C (out of C2H2) at 1.77 Å, C (out of CH) at 2.03 Å and C at 2.18 Å beneath it as cut", "H (out of CH), with 2 H at 0.17 Å, 2 H (out of C2H2) at 0.27 Å, H at 0.52 Å, O (out of CO) at 0.62 Å, CH (out of C3HO2) at 0.94 Å, CHO2 (out of CH3O2) at 1.19 Å, H at 1.47 Å, H (out of CH2O) at 1.59 Å, H at 1.79 Å, H at 1.99 Å and CoN2 at 2.21 Å beneath it as cut"]}, "method": {"name": "r²SCAN+rVV10 on a slab", "program": "dft"}, "notes": ["The cut isn't flat, but goes round some atoms.", "The cut breaks 0.9 Co–O (2.06 Å) bonds per nm², besides 7.2 H···O (1.63 to 1.89 Å) hydrogen bonds, for the two new faces together.", "The slab's two sides differ, so its energy and stress are their means, and any pair of numbers is in the order of the terminations.", "The slab is bare and stoichiometric. A learned potential (PET-OMat) chose its cut.", "The remaining notes are on the crystal's structure and ground state.", "Without a U, the gap in r²SCAN+rVV10 of a compound with moments on an open d shell can be several times too narrow.", "r²SCAN+rVV10 can choose the wrong magnetic order, or give one to a crystal that really has none."], "caution": "Some of these results are doubtful; see the notes after them.", "values": {"mean_surface_energy_J_per_m2": null, "ionisation_energy_eV": null, "electron_affinity_eV": null}, "structure": {"cell": {"a": 6.998, "b": 10.378, "c": 10.466, "alpha": 111.11, "beta": 102.1, "gamma": 89.98}, "sites": [["N", "2i", 0.0184, 0.1439, 0.5186], ["H", "2i", 0.0413, 0.7739, 0.506], ["H", "2i", 0.0893, 0.9916, 0.6898], ["H", "2i", 0.0864, 0.3338, 0.8249], ["H", "2i", 0.1343, 0.8269, 0.3207], ["H", "2i", 0.1559, 0.1791, 0.5886], ["H", "2i", 0.1573, 0.0761, 0.349], ["H", "2i", 0.1616, 0.2959, 0.3073], ["H", "2i", 0.2636, 0.9329, 0.493], ["H", "2i", 0.2649, 0.8332, 0.9059], ["H", "2i", 0.2675, 0.681, 0.6481], ["H", "2i", 0.2917, 0.334, 0.4647], ["H", "2i", 0.3188, 0.977, 0.899], ["H", "2i", 0.3245, 0.6509, 0.4972], ["H", "2i", 0.3291, 0.4446, 0.2653], ["H", "2i", 0.4107, 0.7252, 0.0619], ["H", "2i", 0.4278, 0.9748, 0.1335], ["H", "2i", 0.4378, 0.0901, 0.7691], ["Co", "1a", 0, 0, 0], ["Co", "1g", 0, 0.5, 0.5], ["C", "2i", 0.0493, 0.0341, 0.388], ["C", "2i", 0.1215, 0.9086, 0.4184], ["C", "2i", 0.1197, 0.2358, 0.0307], ["C", "2i", 0.1671, 0.4073, 0.9241], ["C", "2i", 0.1978, 0.3737, 0.0435], ["C", "2i", 0.2081, 0.5656, 0.7992], ["C", "2i", 0.2402, 0.5345, 0.9305], ["C", "2i", 0.3017, 0.4694, 0.1715], ["C", "2i", 0.347, 0.6285, 0.058], ["C", "2i", 0.3774, 0.5969, 0.1791], ["C", "2i", 0.4938, 0.3081, 0.6855], ["O", "2i", 0.0245, 0.1521, 0.913], ["O", "2i", 0.1078, 0.4756, 0.6884], ["O", "2i", 0.148, 0.1988, 0.1363], ["O", "2i", 0.163, 0.3419, 0.4078], ["O", "2i", 0.2155, 0.66, 0.5458], ["O", "2i", 0.2598, 0.9348, 0.9551], ["O", "2i", 0.2844, 0.679, 0.8056], ["O", "2i", 0.3889, 0.2104, 0.688], ["O", "2i", 0.4495, 0.0089, 0.7965], ["O", "2i", 0.4924, 0.3337, 0.5761]], "relaxed_in": "r²SCAN+rVV10", "starting_structure": "a measured one from the Crystallography Open Database", "slab": {"atoms": 240, "thickness_A": 18.7, "surface_cell": {"a": 10.38, "b": 11.31, "gamma": 109.5}}}, "ground_state": {"method": "r²SCAN+rVV10", "program": "dft", "energy_above_hull_meV_per_atom": 109, "magnetic_order": "ferromagnetic", "kind_of_order_is_decided_in_this_method": false}, "notes_on_the_results": {"notes": ["As cut, the slab seems to have an electric field inside, from a polar cut or from charge that passes between its sides, and it wasn't relaxed. Another termination of this face needn't have one. Such a field tilts a slab's levels, and makes its energy depend on its thickness. So its figures are unreliable, and none is given as a value.", "The remaining notes are on the crystal's structure and ground state.", "The magnetic order is undecided, since the lowest states are too close to rank with confidence."], "on_the_method": {"known_error": "None applies, since it gives no value."}}, "run_times": {"this_property": ["The learned potential PET-OMat, first guess at the structure, which DFT may not use (80 atoms): 53 s on 4 vCPUs (AMD EPYC).", "The learned potential PET-OMat, screening and relaxations of candidate slabs, 8 runs: from 8 s (at most 96 atoms) to 21 min (at most 200 atoms, 8 faces) on 16 vCPUs, summing to 54 min.", "r²SCAN+rVV10 relaxation in a fixed cell, 8 runs (spin-polarised, cell with vacuum): from 3.0 min (160 atoms, 4 k-points, 13 steps) to 12 min (160 atoms, 18 k-points, 14 steps) on 16 vCPUs, summing to 47 min.", "r²SCAN+rVV10 relaxation in a fixed cell (240 atoms, 18 k-points, spin-polarised, cell with vacuum, 13 steps): 23 min on 32 vCPUs (Intel Xeon).", "r²SCAN+rVV10 single point, 25 runs (spin-polarised): from 18 s (80 atoms, 20 k-points) to 44 min (240 atoms, 30 k-points, cell with vacuum) on 16 vCPUs, summing to 3.2 h.", "r²SCAN+rVV10 single point (240 atoms, 30 k-points, spin-polarised, cell with vacuum): 25 min on 32 vCPUs (Intel Xeon).", "r²SCAN+rVV10 single point with band energies, 5 runs (spin-polarised): from 12 s (80 atoms, 12 k-points, bands at 1 k-point) to 39 min (240 atoms, 32 k-points, bands at 17 k-points, cell with vacuum) on 16 vCPUs, summing to 53 min.", "HSE06 single point with band energies (80 atoms, 12 k-points, bands at 2 k-points, spin-polarised): 1.7 min on 32 vCPUs (Intel Xeon).", "HSE06 single point, 3 runs (160 atoms, 4 k-points, spin-polarised, cell with vacuum): 7.7 to 21 min each on 16 vCPUs, summing to 38 min.", "HSE06 single point (160 atoms, 6 k-points, spin-polarised, cell with vacuum): 15 min on 32 vCPUs (Intel Xeon).", "Together these used 138 vCPU-hours.", "These runs were for 7 cuts of its faces together."]}}